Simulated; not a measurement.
{"formula": "V3S4", "space_group": "C2/m", "property": "plasma frequency and Fermi velocity", "method": {"name": "r²SCAN", "program": "The DFT code and BoltzTraP2 26.3.1", "known_error": "In our tests on 28 metals, its plasma frequencies missed the measured ones by 13% in the median and were mostly too high, most of all in the magnets Fe and FeSn, at 1.7 and 2.6 times the measured."}, "notes": ["These are the figures of the magnetic order that is given, and can change much with that order.", "The remaining notes are on the crystal's structure and ground state.", "r²SCAN can give a metal moments that are too large, or that the real one lacks, and can choose the wrong order.", "r²SCAN's large moments on V made several metals' volumes over 5% too large in our tests."], "caution": "Some of these results are doubtful; see the notes after them.", "structure": {"cell": {"a": 12.697, "b": 3.401, "c": 6.013, "beta": 116.42}, "sites": [["V", "2a", 0, 0, 0], ["V", "4i", 0.2596, 0, 0.2921], ["S", "4i", 0.1165, 0, 0.4458], ["S", "4i", 0.3645, 0, 0.0232]], "relaxed_in": "r²SCAN", "starting_structure": "a measured one from the Crystallography Open Database"}, "values": {"plasma_frequency_eV": null, "rms_fermi_velocity_1e5_m_per_s": null, "resistivity_times_mean_free_path_1e-16_ohm_m2": null}, "ground_state": {"method": "r²SCAN", "program": "dft", "energy_above_hull_meV_per_atom": 0, "magnetic_order": "antiferromagnetic"}, "notes_on_the_results": {"notes": ["BoltzTraP2 interpolated the bands from 1276 irreducible k-points. The sums over the Fermi surface are at 300 K, without spin–orbit coupling, averaged over magnetic domains. The plasma frequency is Drude's, unscreened. All electrons are taken to have one mean free path λ, which isn't calculated. Correlations that make electrons heavier are left out. The figures below failed a check, so they are only a guide, and aren't given as values.", "The plasma frequency is 0.82 eV at 26° from the normal to the ab plane, 0.32 along b and 0.26 at 26° from a, with a root mean square of 0.53. The root-mean-square velocity is 1.77 × 10⁵ m/s.", "The resistivity times λ is 158 × 10⁻¹⁶ Ω m² at 26° from the normal to the ab plane, 816 along b and 964 at 26° from a, with a harmonic mean of 350.", "These figures aren't settled: between the two densest k-meshes that were used, the lowest, the middle and the highest plasma frequency differ by 0.04, 0.03 and 0.13 eV, and their root mean square by 15%.", "These figures fail our check of the slopes at some points, where the interpolated ones are about 15% too shallow.", "The remaining notes are on the crystal's structure and ground state.", "Its volume ends 6% larger than in the measured structure from which it began, which is beyond the usual error.", "In its magnetic order, a distortion strains the crystal by up to 1.0% and shifts atoms by up to 0.02 Å, which is averaged out in the structure that is given.", "The ground state's bands, in r²SCAN, touch or overlap only slightly, and that functional can close a real gap."]}, "run_times": {"this_property": ["r²SCAN single point with band energies, 6 runs (14 atoms, 432 k-points, spin-polarised): from 62 s (bands at 170 k-points) to 2.0 min (bands at 638 k-points) on 16 vCPUs, summing to 8.8 min.", "BoltzTraP2, band interpolation and Boltzmann transport, 3 runs (14 atoms): from 4 s (6 bands, 170 irreducible k-points) to 10 s (8 bands, 1,276 irreducible k-points) on 4 vCPUs (AMD EPYC), summing to 19 s.", "Together these used 2.4 vCPU-hours."]}}